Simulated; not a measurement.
{"formula": "Sr3TiIrO7", "space_group": "I4mm", "property": "magnetic ground state among collinear orders", "method": {"name": "r²SCAN", "program": "The DFT code, and the DFT code for spin–orbit coupling, in r²SCAN's locally collinear form", "known_error": "On oxides and halides that come out as metals without a U in our tests, it told rightly whether a magnet has a net moment or is an antiferromagnet in 25 of 44, and gave moments to 32 of 38 that have no magnetic order. Its competing phases and elements may have used any of our builds. Put on one zero, their energies agreed within 0.13 meV per atom in nine of ten, but about one magnetic run in fifty ended in another state."}, "notes": ["The moments are spins alone, and a site's is that within a sphere whose radius is about 0.4 of its atom's shortest bond. That holds only a third to three quarters of a 4d or 5d ion's spin.", "A label such as O5 counts that element's sites, in the structure's order.", "The values with spin–orbit coupling rest on a further run, with no atom moved and the spins started along c. All the others leave it out.", "Without a U, r²SCAN can turn an insulating oxide or halide with moments into a metal.", "The magnetic orders were compared without spin–orbit coupling, which is strong on Ir, and can change which is lowest.", "r²SCAN can give a metal moments that are too large, or that the real one lacks, and can choose the wrong order."], "caution": "Some of these results are doubtful; see the notes after them.", "values": {"magnetic_order": "ferromagnetic", "kind_of_order_is_decided_in_this_method": false, "net_moment_μB_per_formula_unit": 0.99, "magnetisation_T": 0.073, "site_moments_μB": {"Ir": 0.46, "O5": 0.15}, "spin_polarisation_at_fermi_level_percent": -76, "with_spin_orbit": {"sizes_of_spin_moments_μB": {"Ir": 0.27}, "net_spin_moment_μB_per_formula_unit": 0.58}, "without_it_on_the_same_k_points": {"sizes_of_spin_moments_μB": {"Ir": 0.46}, "net_spin_moment_μB_per_formula_unit": 0.98}, "list_of_orders": [{"order": "spins opposed in none of the Ir–Ir pairs at 3.92 Å and all at 10.58 Å", "energy_meV_per_magnetic_atom": 0.0}, {"order": "parallel spins", "energy_meV_per_magnetic_atom": 0}, {"order": "spins opposed in half of the Ir–Ir pairs at 3.92 Å and half at 10.58 Å (0.2 μB on Ir)", "energy_meV_per_magnetic_atom": 19.5}, {"order": "spins opposed in half of the Ir–Ir pairs at 3.92 Å and half at 10.58 Å (0.3 μB on Ir)", "energy_meV_per_magnetic_atom": 22}]}, "structure": {"cell": {"a": 3.918, "c": 20.424}, "sites": [["Sr", "2a", 0, 0, 0], ["Sr", "2a", 0, 0, 0.1823], ["Sr", "2a", 0, 0, 0.3693], ["Ti", "2a", 0, 0, 0.5859], ["Ir", "2a", 0, 0, 0.7816], ["O", "2a", 0, 0, 0.4907], ["O", "2a", 0, 0, 0.6822], ["O", "2a", 0, 0, 0.8812], ["O", "4b", 0, 0.5, 0.0871], ["O", "4b", 0, 0.5, 0.2792]], "relaxed_in": "r²SCAN", "starting_structure": "a calculated one, made by putting other elements into a structure from the Materials Project or the Crystallography Open Database and relaxing it with the learned potential PET-OMat"}, "ground_state": {"method": "r²SCAN", "program": "The DFT code, and the DFT code for spin–orbit coupling, in r²SCAN's locally collinear form", "energy_above_hull_meV_per_atom": 22}, "notes_on_the_results": {"notes": ["By their coarse meshes of k-points, the list's energies can be several meV off.", "The polarisation is averaged over about 0.1 eV, and is negative since it favours the minority spin.", "The magnetic order is undecided, since the lowest states are too close to rank with confidence. One of them has opposed spins and no net moment, and the values are for another. The pairs that O bridges at over 140° are Ir–O–Ir at 3.92 Å (177°).", "This is the lowest state found from 12 collinear starts. The list's distances and energies, per Ir, are from rougher runs with fewer k-points, on the structure relaxed from parallel spins. With the full k-points, and relaxed only where that promised a gain, the best other state lies within 0.1 meV per Ir of it. The list leaves out the state without moments, which lies at +29.", "The Ir ions lie on a symmetry axis and, by a rough count from the net moment, may have their d level partly filled. Uniform strains that split it led to no clearly lower state, but no run started from a Jahn–Teller distortion that alternates from ion to ion. So r²SCAN could have missed a gap that needs such a distortion, or an order of the orbitals or charges.", "The run with the coupling was started afresh, and also from larger moments. The starts ended within 0.1 meV per atom of each other, and the first is given.", "With spin–orbit coupling, Ir's spin density can point many ways within each atom, and r²SCAN has no unique form for that. The run with it takes the locally collinear form, which follows the spin's direction at each point. The gap and Ir's spin can depend strongly on that choice, and on the code. The projected form, which is the DFT code's default and takes only the spin along one axis, tends to give narrower gaps, and the multicollinear form wider ones. None is known to be the most accurate.", "The integral of the spin density's size, whatever its direction, is 0.62 μB per formula unit with the coupling and 1.04 without it."]}}